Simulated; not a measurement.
{"formula": "YFe2Ge2", "space_group": "I4/mmm", "property": "phonon spectrum", "method": {"name": "harmonic phonons by finite displacements in r²SCAN", "program": "The DFT code for the forces and phonopy 4.13 for the interpolation, with our own scripts for the force constants and sums", "known_error": "In our tests on crystals that r²SCAN makes magnetic metals, the highest optical frequency at Γ, without any longitudinal shift, was typically 4% from the measured one and at worst 19% (12 crystals), but it gave a stable ferromagnet (hcp Co) a large imaginary mode in two programs."}, "notes": ["The force constants are from frozen waves at 10 distinct wavevectors, on a superlattice that is at least 11 Å across.", "The electrons are smeared by 0.15 eV, which weakens any anomaly that comes from the Fermi surface.", "The sums over the modes are given whether or not the crystal survives to each temperature, and leave out anharmonicity, thermal expansion, the electrons' part and the spins' part.", "The k-points can move a metal's low modes far: in our tests a denser mesh raised one by half in one metal, and made a large imaginary one real in another.", "An instability that the Fermi surface causes between the calculated wavevectors could be missed, as could a weak one to a uniform strain.", "The Debye temperature is that of a Debye spectrum with the same mean frequency, and can lie far from the usual one, which rests on the sound waves.", "The dispersion's lines are in the reciprocal axes of the conventional cell, and run from Γ up to the wave that doubles the primitive cell. A point with * is interpolated, which is least sure for the lowest branches, and can make a real mode imaginary.", "Wavevectors q are in the reciprocal axes of the conventional cell.", "The remaining notes are on the crystal's structure and ground state.", "r²SCAN can give a metal moments that are too large, or that the real one lacks, and can choose the wrong order."], "structure": {"cell": {"a": 3.919, "c": 10.878}, "sites": [["Y", "2a", 0, 0, 0], ["Fe", "4d", 0, 0.5, 0.25], ["Ge", "4e", 0, 0, 0.3857]], "relaxed_in": "r²SCAN", "starting_structure": "a calculated one from the Materials Project"}, "values": {"has_imaginary_modes": false, "highest_frequency_cm-1": 292, "optical_frequencies_at_gamma_cm-1": [100, 100, 132, 157, 157, 221, 240, 240, 250, 253, 253, 258], "frequencies_at_zone_boundary_cm-1": {"q = (0, 0, 1)": [64, 64, 94, 94, 124, 161, 161, 162, 174, 233, 237, 237, 255, 255, 292], "q = (1/2, 1/2, 0)": [80, 103, 125, 132, 147, 154, 176, 177, 179, 200, 213, 245, 260, 266, 283], "q = (1/2, 0, 1/2)": [86, 109, 109, 112, 136, 150, 151, 168, 179, 222, 243, 246, 248, 256, 282]}, "dispersion_cm-1": {"(ζ, 0, 0)": {"ζ = 0": [0, 0, 0, 100, 100, 132, 157, 157, 221, 240, 240, 250, 253, 253, 258], "ζ = 1/4*": [57, 72, 94, 106, 115, 132, 150, 156, 201, 240, 243, 248, 251, 257, 267], "ζ = 1/2": [94, 109, 110, 112, 128, 150, 153, 168, 175, 228, 241, 247, 247, 256, 281], "ζ = 3/4*": [82, 88, 104, 105, 137, 144, 158, 175, 177, 217, 240, 248, 249, 252, 290], "ζ = 1": [64, 64, 94, 94, 124, 161, 161, 162, 174, 233, 237, 237, 255, 255, 292]}, "(ζ, ζ, 0)": {"ζ = 0": [0, 0, 0, 100, 100, 132, 157, 157, 221, 240, 240, 250, 253, 253, 258], "ζ = 1/8*": [35, 40, 80, 101, 112, 131, 153, 159, 214, 228, 247, 249, 253, 258, 261], "ζ = 1/4": [67, 68, 118, 125, 125, 137, 159, 164, 201, 208, 236, 253, 257, 258, 275], "ζ = 3/8*": [80, 92, 121, 125, 143, 162, 168, 171, 188, 203, 215, 249, 259, 264, 281], "ζ = 1/2": [80, 103, 125, 132, 147, 154, 176, 177, 179, 200, 213, 245, 260, 266, 283]}, "(0, 0, ζ)": {"ζ = 0": [0, 0, 0, 100, 100, 132, 157, 157, 221, 240, 240, 250, 253, 253, 258], "ζ = 1/4*": [22, 22, 42, 100, 100, 136, 158, 158, 224, 235, 240, 240, 253, 253, 272], "ζ = 1/2": [42, 42, 79, 99, 99, 145, 159, 159, 215, 228, 239, 239, 253, 253, 284], "ζ = 3/4*": [57, 57, 96, 96, 110, 152, 160, 160, 193, 232, 237, 237, 254, 254, 291], "ζ = 1": [64, 64, 94, 94, 124, 161, 161, 162, 174, 233, 237, 237, 255, 255, 292]}}, "density_of_states": {"bin_width_cm-1": 20, "percent_of_modes": [0, 0, 1, 3, 7, 12, 10, 10, 11, 4, 6, 6, 21, 3, 5]}, "mean_frequency_cm-1": 178, "mean_frequency_by_element_cm-1": {"Y": 142, "Fe": 189, "Ge": 186}, "debye_temperature_of_the_mean_frequency_K": 342, "widest_gap_cm-1": 0, "zero_point_energy_meV_per_atom": 33.2, "vibrational_free_energy_meV_per_atom": {"50 K": 33, "100 K": 30, "200 K": 13, "298 K": -15, "600 K": -143, "1000 K": -371}, "vibrational_entropy_J_per_K_mol_atoms": {"50 K": 2.5, "100 K": 9.6, "200 K": 22.5, "298 K": 31.5, "600 K": 48.3, "1000 K": 60.9}, "isochoric_heat_capacity_J_per_K_mol_atoms": {"50 K": 6.0, "100 K": 14.9, "200 K": 21.5, "298 K": 23.3, "600 K": 24.5, "1000 K": 24.8}, "isochoric_specific_heat_at_298_K_J_per_g_K": 0.337, "mean_on_site_force_constant_N_per_m": {"Y": 114, "Fe": 131, "Ge": 169}, "rms_displacement_along_one_axis_at_298_K_Å": {"Y": 0.076, "Fe": 0.081, "Ge": 0.077}, "rms_displacement_along_one_axis_at_0_K_Å": {"Y": 0.038, "Fe": 0.043, "Ge": 0.039}, "rms_displacement_by_axis_at_298_K_Å": {"Y": {"c": 0.086, "perpendicular to c": 0.071}, "Fe": {"c": 0.071, "perpendicular to c": 0.086}, "Ge": {"c": 0.077, "perpendicular to c": 0.077}}}, "ground_state": {"method": "r²SCAN", "program": "dft", "energy_above_hull_meV_per_atom": 0, "magnetic_order": "ferromagnetic"}, "notes_on_the_results": {"notes": ["The zone's boundary is listed only where a wave doubles the cell. The softest mode there has 46% of its kinetic energy on Ge, 33% on Y and 21% on Fe, and moves the atoms mostly perpendicular to c.", "The spectrum has no gap wider than 6 cm⁻¹.", "The forces are those of its calculated ferromagnetic order at 0 K."]}, "run_times": {"this_property": ["r²SCAN single point (5 atoms, 2,048 k-points, spin-polarised): 23 s on 4 vCPUs (AMD EPYC).", "r²SCAN single point, 35 runs (spin-polarised): from 46 s (5 atoms, 2,048 k-points) to 7.8 min (20 atoms, 512 k-points) on 16 vCPUs, summing to 1.7 h.", "phonopy, phonon spectrum and thermal properties from given force constants (5 atoms): 1 s on 4 vCPUs (Intel Xeon).", "phonopy, phonon density of states from given force constants (5 atoms): 1 s on 4 vCPUs (Intel Xeon).", "phonopy, phonon dispersion from given force constants (5 atoms): 2 s on 4 vCPUs (Intel Xeon).", "Together these used 28 vCPU-hours."]}}